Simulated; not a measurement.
{"formula": "Mn6Ge2N", "space_group": "P-4m2", "property": "electric field gradients and quadrupole couplings", "method": {"name": "r²SCAN", "program": "dft", "known_error": "In our tests on 74 crystals, none a known magnet or with a U, 83 quadrupole couplings lay typically 10% from the measured ones, but small ones can be far off, and in four salts with nearly degenerate d orbitals Fe's Mössbauer splittings were mostly 1.6 to 3 times too large."}, "notes": ["The gradients are for atoms at rest. Vzz is the tensor's principal value of largest size. A coupling is the size of eQVzz/h, for the isotope's tabulated quadrupole moment Q (Stone, IAEA, INDC(NDS)-0833, 2021). A site's number counts its element's sites in the structure's order.", "The gradients are those of the magnetic state, whose order, uneven filling of the orbitals or slight distortion can give a site a gradient or an asymmetry that the structure's symmetry forbids. Where it makes a site's atoms differ, the largest is given. An NQR line leaves out the hyperfine field of that order, which would split it.", "The remaining notes are on the crystal's structure and ground state.", "A non-collinear magnetic order, of which none was calculated, may be lower.", "r²SCAN can give a metal moments that are too large, or that the real one lacks, and can choose the wrong order.", "r²SCAN's large moments on Mn made several metals' volumes over 5% too large in our tests."], "caution": "Some of these results are doubtful; see the notes after them.", "structure": {"cell": {"a": 3.946, "c": 7.921}, "sites": [["Mn", "2e", 0, 0, 0.2565], ["Mn", "2g", 0, 0.5, 0.0154], ["Mn", "2g", 0, 0.5, 0.4899], ["Ge", "2f", 0.5, 0.5, 0.2658], ["N", "1a", 0, 0, 0]], "relaxed_in": "r²SCAN", "starting_structure": "a calculated one, made by putting other elements into a structure from the Materials Project or the Crystallography Open Database and relaxing it with the learned potential PET-OMat"}, "values": {"sites": {"Mn1": {"Vzz_1e21_V_per_m2": -4.42, "asymmetry": 0.61, "Vzz_axis": "along c (towards a neighbouring N)", "isotope": "55Mn", "quadrupole_coupling_size_MHz": 35.2, "highest_NQR_line_MHz": 9.94}, "Mn2": {"Vzz_1e21_V_per_m2": -9.58, "asymmetry": 0.18, "Vzz_axis": "at right angles to c (towards a neighbouring N)", "isotope": "55Mn", "quadrupole_coupling_size_MHz": 76.4, "highest_NQR_line_MHz": 22.8}, "Mn3": {"Vzz_1e21_V_per_m2": -2.57, "asymmetry": 0.73, "Vzz_axis": "at right angles to c", "isotope": "55Mn", "quadrupole_coupling_size_MHz": 20.5, "highest_NQR_line_MHz": 5.69}, "Ge": {"Vzz_1e21_V_per_m2": 2.15, "asymmetry": 0.81, "isotope": "73Ge", "quadrupole_coupling_size_MHz": 10.2, "highest_NQR_line_MHz": 1.61}, "N": {"Vzz_1e21_V_per_m2": -0.41, "asymmetry": 0.0, "isotope": "14N", "quadrupole_coupling_size_MHz": 0.205, "highest_NQR_line_MHz": 0.154}}}, "ground_state": {"method": "r²SCAN", "program": "dft", "energy_above_hull_meV_per_atom": 20, "magnetic_order": "antiferromagnetic"}, "notes_on_the_results": {"notes": ["By Löwdin's projections, Mn1's d orbitals hold 5.58 electrons, and dxy + dx²−y² − (dxz + dyz)/2 − dz² is +0.04, with z along the axis of Vzz; Mn2's d orbitals hold 5.57 electrons, and dxy + dx²−y² − (dxz + dyz)/2 − dz² is +0.03, with z along the axis of Vzz; Mn3's d orbitals hold 5.66 electrons, and dxy + dx²−y² − (dxz + dyz)/2 − dz² is −0.07, with z along the axis of Vzz. These counts move charge from anions to cations, so they compare only between sites with like neighbours, and to about 0.03 electron. A positive imbalance makes Vzz more positive, but uneven p orbitals, which aren't counted, often outweigh it.", "At Ge and N, a coarser mesh of k-points may change the gradient by up to a quarter, or by 0.04 × 10²¹ V/m² where it is small.", "Where the asymmetry is near 1, Vzz's sign and axis say little.", "The remaining notes are on the crystal's structure and ground state.", "The crystal's relaxation began in space group P4/mmm with 9 atoms in the primitive cell, and didn't keep that symmetry."]}, "run_times": {"this_property": ["r²SCAN single point with electric field gradients, 2 runs (18 atoms, spin-polarised): 48 s (392 k-points) and 70 s (768 k-points) on 16 vCPUs (AMD EPYC).", "r²SCAN single point (18 atoms, 392 k-points, spin-polarised): 72 s on 16 vCPUs (AMD EPYC).", "Together these used 51 vCPU-minutes."]}}